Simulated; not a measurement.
{"formula": "Ba2InGa2Sb4", "space_group": "C2/m", "property": "plasma frequency and Fermi velocity", "method": {"name": "r²SCAN+rVV10", "program": "The DFT code and BoltzTraP2 26.3.1", "known_error": "In our tests on 28 metals, its plasma frequencies missed the measured ones by 13% in the median and were mostly too high, most of all in the magnets Fe and FeSn, at 1.7 and 2.6 times the measured."}, "notes": ["BoltzTraP2 interpolated the bands from 1708 irreducible k-points. The sums over the Fermi surface are at 300 K, without spin–orbit coupling. The plasma frequency is Drude's, unscreened. All electrons are taken to have one mean free path λ, which isn't calculated. Correlations that make electrons heavier are left out."], "structure": {"cell": {"a": 16.982, "b": 4.987, "c": 7.067, "beta": 112.79}, "sites": [["Ba", "4i", 0.1394, 0, 0.5919], ["In", "2a", 0, 0, 0], ["Ga", "4i", 0.3333, 0, 0.0217], ["Sb", "4i", 0.2002, 0, 0.167], ["Sb", "4i", 0.5, 0, 0.278]], "relaxed_in": "r²SCAN+rVV10", "starting_structure": "a calculated one from the Alexandria database"}, "values": {"plasma_frequency_eV": 2.86, "rms_fermi_velocity_1e5_m_per_s": 7.2, "resistivity_times_mean_free_path_1e-16_ohm_m2": 44.8, "lowest_plasma_frequency_eV": 2.0, "highest_plasma_frequency_eV": 3.53, "resistivity_times_mean_free_path_along_best_axis_1e-16_ohm_m2": 30.0, "resistivity_times_mean_free_path_along_worst_axis_1e-16_ohm_m2": 86.6}, "ground_state": {"method": "r²SCAN+rVV10", "program": "dft", "energy_above_hull_meV_per_atom": 55, "magnetic_order": "none"}, "notes_on_the_results": {"notes": ["The plasma frequency is 3.53 eV along b, 2.86 at 11° from [10−1] and 2.00 at 29° from the normal to the ab plane, with a root mean square of 2.86. On their own k-mesh, these sums have 0.19 states per eV and atom at the Fermi level.", "The resistivity times λ is 30.0 × 10⁻¹⁶ Ω m² along b, 45.4 at 19° from [10−1] and 86.6 at 28° from [101], with a harmonic mean of 44.8."]}, "run_times": {"this_property": ["r²SCAN+rVV10 single point with band energies, 7 runs (9 atoms, 200 k-points): from 14 s (bands at 88 k-points) to 68 s (bands at 320 k-points) on 16 vCPUs, summing to 3.6 min.", "BoltzTraP2, band interpolation and Boltzmann transport, 4 runs (9 atoms): from 4 s (3 bands, 88 irreducible k-points) to 17 s (4 bands, 1,708 irreducible k-points) on 4 vCPUs (AMD EPYC), summing to 32 s.", "Together these used 60 vCPU-minutes."]}}